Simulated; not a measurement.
{"formula": "Na2MnNpS4", "space_group": "P2/m", "property": "effective masses", "method": {"name": "r²SCAN without spin–orbit coupling or phonons, as the bare bands' conductivity masses, averaged over each edge's carriers at 300 K", "program": "The DFT code and BoltzTraP2 26.3.1", "known_error": "We have no test on magnets or on bands as narrow as its electrons', whose masses depend strongly on the functional, and whose real carriers often hop as small polarons."}, "notes": ["A carrier's mass is the harmonic mean over directions.", "The distance to the next band is the least at one k-point, among the states within 0.1 eV of the edge.", "The moments are held in their order, which a real crystal may have lost at 300 K. Another order, even of nearly the same energy, can halve or double a heavy mass.", "Values are capped at 50 mₑ. A heavier mass is only rough, and the interpolation's noise can make it far too light.", "In reality an actinide's 5f bands are much changed by spin–orbit coupling and by correlation, which are left out, so the figures for any edge that is made of them are only a rough guide.", "The remaining notes are on the crystal's structure and ground state.", "A partly filled 5f shell has several states in r²SCAN, and a calculation can end in one that is up to 0.1 eV per atom above the lowest, with another gap and another ranking of the magnetic orders.", "The ground state's moments on neptunium are the spins alone, without the orbital moments that spin–orbit coupling brings. The real moments on neptunium, and their order, may be quite different, or they may vanish.", "r²SCAN puts the filled 5f levels of neptunium too high and the empty ones too low, so the real gap may be much wider than r²SCAN's.", "r²SCAN can choose the wrong magnetic order, or give one to a crystal that really has none."], "caution": "Some of these results are doubtful; see the notes after them.", "structure": {"cell": {"a": 6.583, "b": 3.937, "c": 6.974, "beta": 108.48}, "sites": [["Na", "1a", 0, 0, 0], ["Na", "1e", 0.5, 0.5, 0], ["Mn", "1f", 0, 0.5, 0.5], ["Np", "1g", 0.5, 0, 0.5], ["S", "2m", 0.2351, 0, 0.7177], ["S", "2n", 0.2515, 0.5, 0.2722]], "relaxed_in": "r²SCAN", "starting_structure": "a calculated one from the Alexandria database"}, "values": {"electron_mass_mₑ": 5.1, "electron_masses_by_direction_mₑ": {"along b": 2.3, "along a": 8.5, "normal to the ab plane": 43}, "electron_density_of_states_mass_mₑ": 5.5, "effective_density_of_conduction_states_at_300_K_per_cm3": 3.2e+20, "distance_to_the_next_conduction_band_of_its_spin_eV": 0.02, "hole_mass_mₑ": 1.6, "hole_masses_by_direction_mₑ": {"along b": 0.87, "along [101]": 1.5, "at 4° from [10−1]": "over 50"}, "hole_density_of_states_mass_mₑ": 3.5, "effective_density_of_valence_states_at_300_K_per_cm3": 1.6e+20, "distance_to_the_next_valence_band_of_its_spin_eV": 0.22}, "ground_state": {"method": "r²SCAN", "program": "dft", "energy_above_hull_meV_per_atom": 30, "magnetic_order": "antiferromagnetic"}, "notes_on_the_results": {"notes": ["Holes: 0.87 mₑ along b, 1.47 along [101] and 69 at 4° from [10−1], with a harmonic mean of 1.63. Their density-of-states mass, with all bands and valleys, is 3.50 mₑ. At the edge's own wavevector, the next band of its spin lies 0.40 eV lower. Among the states within 0.1 eV of the edge, that vertical distance falls to about 0.22 eV.", "The gap of these bands, 0.90 eV, is well under HSE06's, 2.02, so their edges may be other states than the real ones, or have other shapes.", "The magnetic cell is twice as large as the crystal's primitive cell. That folds the bands, so the next band can be the same one, brought from another wavevector.", "The remaining notes are on the crystal's structure and ground state.", "In its magnetic order, a distortion shifts atoms by up to 0.02 Å, which is averaged out in the structure that is given."]}, "run_times": {"this_property": ["r²SCAN single point with band energies, 5 runs (16 atoms, 120 k-points, spin-polarised): from 3.0 min (bands at 55 k-points) to 6.2 min (bands at 259 k-points) on 16 vCPUs (Intel Xeon), summing to 24 min.", "BoltzTraP2, band interpolation and Boltzmann transport (16 atoms, 12 bands, 565 irreducible k-points): 6 s on 4 vCPUs (AMD EPYC).", "Together these used 6.4 vCPU-hours."]}}